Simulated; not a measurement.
{"formula": "Ba3SiS5", "space_group": "I4/mcm", "property": "phonon spectrum", "method": {"name": "harmonic phonons by finite displacements in r²SCAN+rVV10", "program": "The DFT code for the forces and phonopy 4.13 for the interpolation, with our own scripts for the force constants and sums", "known_error": "In our tests of r²SCAN on insulators without moments, the highest optical frequency at Γ, without any longitudinal shift, was typically 1.3% from the measured one (91 crystals) and the entropy at 298 K 1.2% (62), with nine in ten within about 6 and 4%, but one soft polar mode was 30% too low."}, "notes": ["The force constants are from frozen waves at 4 distinct wavevectors, on a superlattice that is at least 16 Å across.", "The LO–TO splitting is from Born charges and ε∞ found by perturbation theory with r²SCAN.", "The optical frequencies at Γ are without the shift of the longitudinal modes.", "The sums over the modes are given whether or not the crystal survives to each temperature, and leave out anharmonicity and thermal expansion.", "An instability between the calculated wavevectors could be missed, as could a weak one to a uniform strain.", "The Debye temperature is that of a Debye spectrum with the same mean frequency, and can lie far from the usual one, which rests on the sound waves.", "The dispersion's lines are in the reciprocal axes of the conventional cell, and run from Γ up to the wave that doubles the primitive cell. A point with * is interpolated, which is least sure for the lowest branches, and can make a real mode imaginary. At ζ = 0 the longitudinal modes have their shift for that direction.", "Wavevectors q are in the reciprocal axes of the conventional cell.", "The remaining notes are on the crystal's structure and ground state.", "The gap in r²SCAN+rVV10 is typically 20 to 30% too narrow, by our tests."], "structure": {"cell": {"a": 8.428, "c": 13.456}, "sites": [["Ba", "4a", 0, 0, 0.25], ["Ba", "8h", 0.1654, 0.6654, 0], ["Si", "4b", 0, 0.5, 0.25], ["S", "4c", 0, 0, 0], ["S", "16l", 0.1409, 0.6409, 0.3453]], "relaxed_in": "r²SCAN+rVV10", "starting_structure": "a calculated one from the Alexandria database"}, "values": {"has_imaginary_modes": false, "highest_frequency_cm-1": 577, "optical_frequencies_at_gamma_cm-1": [49, 49, 58, 65, 65, 72, 72, 74, 78, 78, 80, 80, 93, 94, 101, 102, 112, 112, 117, 117, 122, 122, 122, 127, 130, 141, 150, 150, 154, 168, 184, 192, 194, 194, 213, 213, 221, 243, 243, 248, 248, 263, 271, 426, 426, 526, 526, 527, 527, 542, 546], "highest_longitudinal_frequency_at_gamma_cm-1": 576, "frequencies_at_zone_boundary_cm-1": {"q = (1/2, 1/2, 0)": [42, 49, 57, 58, 58, 60, 63, 70, 72, 73, 76, 77, 79, 89, 92, 94, 97, 98, 101, 103, 104, 109, 109, 118, 131, 135, 136, 140, 148, 149, 150, 155, 156, 170, 198, 199, 202, 202, 220, 230, 242, 246, 247, 248, 263, 271, 426, 428, 517, 527, 532, 543, 546, 554], "q = (1/2, 0, 1/2)": [44, 44, 53, 53, 64, 64, 66, 66, 71, 71, 79, 79, 84, 84, 90, 90, 96, 96, 107, 107, 115, 115, 118, 118, 121, 121, 130, 130, 142, 142, 158, 158, 171, 171, 205, 205, 208, 208, 216, 216, 245, 245, 248, 248, 266, 266, 427, 427, 522, 522, 537, 537, 552, 552], "q = (0, 0, 1)": [55, 58, 58, 58, 58, 63, 65, 65, 74, 76, 81, 81, 83, 91, 91, 92, 98, 101, 101, 101, 102, 102, 110, 110, 116, 126, 146, 149, 151, 151, 154, 154, 170, 172, 193, 194, 194, 220, 220, 229, 242, 242, 245, 245, 264, 264, 427, 429, 518, 518, 537, 537, 541, 577]}, "dispersion_cm-1": {"(ζ, 0, 0)": {"ζ = 0": [0, 0, 0, 49, 49, 58, 65, 69, 72, 72, 74, 79, 79, 80, 81, 93, 94, 101, 102, 112, 113, 117, 117, 122, 122, 127, 130, 141, 150, 150, 153, 156, 168, 184, 192, 194, 206, 213, 221, 231, 243, 243, 248, 253, 263, 271, 426, 426, 526, 526, 527, 542, 546, 550], "ζ = 1/2*": [45, 49, 49, 59, 59, 62, 69, 71, 72, 76, 78, 79, 79, 83, 86, 87, 91, 96, 106, 109, 110, 112, 116, 122, 124, 125, 128, 136, 137, 144, 156, 159, 164, 178, 204, 205, 208, 208, 212, 225, 242, 244, 246, 250, 263, 268, 426, 428, 521, 525, 535, 542, 544, 556], "ζ = 1": [55, 58, 58, 58, 58, 63, 65, 65, 74, 76, 81, 81, 83, 91, 91, 92, 98, 101, 101, 101, 102, 102, 110, 110, 116, 126, 146, 149, 151, 151, 154, 154, 170, 172, 193, 194, 194, 220, 220, 229, 242, 242, 245, 245, 264, 264, 427, 429, 518, 518, 537, 537, 541, 577]}, "(ζ, ζ, 0)": {"ζ = 0": [0, 0, 0, 49, 49, 58, 65, 69, 72, 72, 74, 79, 79, 80, 81, 93, 94, 101, 102, 112, 113, 117, 117, 122, 122, 127, 130, 141, 150, 150, 153, 156, 168, 184, 192, 194, 206, 213, 221, 231, 243, 243, 248, 253, 263, 271, 426, 426, 526, 526, 527, 542, 546, 550], "ζ = 1/4*": [29, 38, 47, 55, 55, 60, 64, 64, 74, 75, 76, 79, 80, 83, 87, 91, 95, 96, 103, 107, 109, 112, 118, 120, 127, 127, 133, 139, 146, 150, 151, 151, 163, 184, 195, 197, 207, 212, 213, 231, 242, 245, 247, 250, 263, 273, 426, 427, 522, 526, 530, 542, 547, 551], "ζ = 1/2": [42, 49, 57, 58, 58, 60, 63, 70, 72, 73, 76, 77, 79, 89, 92, 94, 97, 98, 101, 103, 104, 109, 109, 118, 131, 135, 136, 140, 148, 149, 150, 155, 156, 170, 198, 199, 202, 202, 220, 230, 242, 246, 247, 248, 263, 271, 426, 428, 517, 527, 532, 543, 546, 554]}, "(0, 0, ζ)": {"ζ = 0": [0, 0, 0, 49, 49, 58, 65, 65, 72, 72, 78, 78, 80, 81, 81, 93, 94, 101, 102, 112, 112, 117, 117, 122, 122, 122, 127, 139, 150, 150, 153, 168, 184, 192, 194, 194, 198, 213, 213, 221, 243, 243, 248, 248, 266, 271, 426, 426, 526, 526, 527, 527, 546, 576], "ζ = 1/2*": [36, 36, 50, 57, 57, 61, 67, 67, 72, 72, 75, 78, 82, 82, 82, 85, 97, 101, 106, 106, 112, 112, 113, 118, 118, 119, 136, 147, 151, 151, 154, 159, 183, 183, 189, 194, 194, 216, 216, 227, 243, 243, 246, 246, 265, 267, 426, 428, 520, 520, 535, 535, 543, 576], "ζ = 1": [55, 58, 58, 58, 58, 63, 65, 65, 74, 76, 81, 81, 83, 91, 91, 92, 98, 101, 101, 101, 102, 102, 110, 110, 116, 126, 146, 149, 151, 151, 154, 154, 170, 172, 193, 194, 194, 220, 220, 229, 242, 242, 245, 245, 264, 264, 427, 429, 518, 518, 537, 537, 541, 577]}}, "density_of_states": {"bin_width_cm-1": 40, "percent_of_modes": [1, 21, 22, 15, 6, 8, 11, 0, 0, 0, 4, 0, 1, 10, 1]}, "mean_frequency_cm-1": 190, "mean_frequency_by_element_cm-1": {"Ba": 84, "Si": 402, "S": 211}, "debye_temperature_of_the_mean_frequency_K": 364, "widest_gap_cm-1": 153, "branch_groups": [{"branches": 40, "range_cm-1": [0, 231], "kinetic_energy_percent": {"S": 52, "Ba": 45}}, {"branches": 4, "range_cm-1": [242, 253], "kinetic_energy_percent": {"S": 80, "Si": 19}}, {"branches": 2, "range_cm-1": [263, 273], "kinetic_energy_percent": {"S": 80, "Si": 19}}, {"branches": 2, "range_cm-1": [426, 429], "kinetic_energy_percent": {"S": 100}}, {"branches": 6, "range_cm-1": [517, 577], "kinetic_energy_percent": {"Si": 61, "S": 39}}], "zero_point_energy_meV_per_atom": 35.3, "vibrational_free_energy_meV_per_atom": {"50 K": 35, "100 K": 30, "200 K": 9, "298 K": -22, "600 K": -160, "1000 K": -401}, "vibrational_entropy_J_per_K_mol_atoms": {"50 K": 4.9, "100 K": 13.4, "200 K": 26.1, "298 K": 34.8, "600 K": 51.4, "1000 K": 63.9}, "isochoric_heat_capacity_J_per_K_mol_atoms": {"50 K": 8.8, "100 K": 15.6, "200 K": 20.7, "298 K": 22.6, "600 K": 24.3, "1000 K": 24.7}, "isochoric_specific_heat_at_298_K_J_per_g_K": 0.34, "mean_on_site_force_constant_N_per_m": {"Ba": 66, "Si": 319, "S": 115}, "rms_displacement_along_one_axis_at_298_K_Å": {"Ba": 0.107, "Si": 0.089, "S": 0.117}, "rms_displacement_along_one_axis_at_0_K_Å": {"Ba": 0.041, "Si": 0.048, "S": 0.059}, "rms_displacement_by_axis_at_298_K_Å": {"Ba": {"c": 0.109, "perpendicular to c": 0.106}, "Si": {"c": 0.08, "perpendicular to c": 0.094}, "S": {"c": 0.11, "perpendicular to c": 0.12}}}, "ground_state": {"method": "r²SCAN+rVV10", "program": "dft", "energy_above_hull_meV_per_atom": 21, "magnetic_order": "none"}, "notes_on_the_results": {"notes": ["The zone's boundary is listed only where a wave doubles the cell. The softest mode there has 50% of its kinetic energy on Ba and 43% on S.", "The remaining notes are on the crystal's structure and ground state.", "The crystal lies 21 meV per atom above another structure of this formula, a measured one (COD 2107161) in space group Pnma."]}, "run_times": {"this_property": ["r²SCAN+rVV10 single point (18 atoms, 4×4×4 k-mesh): 19 s on 4 vCPUs (AMD EPYC).", "r²SCAN+rVV10 single point, 41 runs: from 12 s (18 atoms, 4×4×4 k-mesh) to 31 s (36 atoms, 32 k-points) on 16 vCPUs (AMD EPYC), summing to 15 min.", "r²SCAN DFPT permittivity and Born charges with their ground state (18 atoms, 32 k-points, further k-points of its own for the field's response): 21 s on 16 vCPUs (AMD EPYC).", "phonopy, phonon spectrum and thermal properties from given force constants (18 atoms): 3 s on 4 vCPUs (AMD EPYC).", "phonopy, phonon density of states from given force constants (18 atoms): 2 s on 4 vCPUs (AMD EPYC).", "phonopy, phonon dispersion from given force constants (18 atoms): 1 s on 4 vCPUs (AMD EPYC).", "Together these used 4.2 vCPU-hours."]}}